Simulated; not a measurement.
{"material": "amorphous SiO₂/largely crystalline HfO₂ with an oxide layer of 75% Ta and 25% Ce", "family": "dipole layers between amorphous silica and largely crystalline hafnia", "design": {"dopant": "Ce", "codopant": "Ta", "share": 75}, "added_cations_1e14_per_cm2": {"Ce": 1.81, "Ta": 5.44}, "method": "Learned potentials made this structure. NEP89 quenched the two films, and PET-MAD relaxed them, and then, with every mass set to 25 u, melted the middle of the stack at 5000 K, held it at 3200 K for 4.5 ps, cooled it to 1400 K in 9 ps and then to 100 K, and relaxed it. r²SCAN at 500 eV (PAW, Γ point, dipole correction) then relaxed it for up to 12 steps, towards 0.12 eV/Å. Atoms tagged 0 stayed where the potentials put them, and those tagged 2 moved as one body. The undoped stacks' and crystalline oxides' values were calculated beforehand in the DFT code, with the same PAW files. A threshold shift is the vacuum step of a blank, which is the same stack with a layer of HfO₂, less this stack's.", "check_against_measurements": "This method missed its check: for six elements, differences between mean shifts were 0.32 V off, where 0.25 was allowed and predicting no change gives 0.44. That supports a large change's direction, and not its size. The other quantities are unchecked. No measured shift was compared for Ce.", "limits": "There is no silicon channel, gate metal or fixed charge, and the layer was put at the interface by hand. The potentials have no explicit long-range electrostatics. PET-MAD's energies favour large dipoles more than r²SCAN's do, so it probably exaggerates differences between layers. The slab's free faces can set its gap. The melt's height is fixed by an assumed volume for each oxide, which the added thickness mostly repeats.", "note": "This is one small glass. Its step scatters from glass to glass by 0.6 to 1.2 V, depending on the layer, so only the mean of many is a prediction. A state's shares are as the DFT code divides it among the atoms, and another division would give other shares.", "zero_of_the_shifts": "The blank only adds HfO₂ to HfO₂, which should shift nothing, yet its vacuum step lies 0.26 ± 0.05 V from that of the stack with no layer, for an unknown cause. So the zero of these shifts is unsure by about that much, and those from the blank were mostly more negative than the measured ones.", "threshold_shift_of_all_cells_V": {"mean": -0.377, "standard_error": 0.063, "cells": 125, "mean_from_the_stack_with_no_layer": -0.113}, "r2SCAN": {"vacuum_step_hafnia_less_silica_eV": -0.45, "slab_gap_eV": 0.727, "highest_filled_state_shares": {"Si": 0.0, "O": 0.96, "Hf": 0.04, "Ta": 0.0, "Ce": 0.0}, "lowest_empty_state_shares": {"Si": 0.0, "O": 0.04, "Hf": 0.0, "Ta": 0.0, "Ce": 0.96}, "threshold_shift_V": -1.467, "largest_force_left_eV_per_angstrom": 0.396, "dopants": {"Ce": {"effective_coordination_number": 4.35, "oxygen_bond_angstrom": 2.202, "share_of_its_oxygens_on_Si": 0.11, "share_of_its_oxygens_on_Hf": 0.78}, "Ta": {"effective_coordination_number": 5.33, "oxygen_bond_angstrom": 1.96, "share_of_its_oxygens_on_Si": 0.14, "share_of_its_oxygens_on_Hf": 0.69}}, "Si_O_Si_bridges": 43, "oxygens_on_one_Si": 10, "O_O_bonds": 0}, "structure_from_the_learned_potentials": {"cell_angstrom": [10.5, 10.5, 29.0], "elements": "Si Si O O Si O Si O O O O O Si O O O Si O O O O Si O O Si O O O O O Si O O O O O O Si O O Si O O O Si O O O O O O Si O Si O O O Si O Si Si O Si Si Si Si Si O Si O Si O O O O Hf O Hf O O Hf O O Hf Hf Hf O Hf Hf O Hf O O O O O O O O Hf Hf O O O Hf Hf O Hf O O O O O Hf O O Hf Hf O O O Hf O O O O O Hf O O O Hf Hf O O O O Hf Hf Hf O O O O O Ta Ta O Ce O O O O O O O O O Ta Ce O O O Ta Ta O O Ta O O O", "tags": "111011001010100101001111001110011000111011100111001000000111101000000110222122221111121121111222212122212212221121122211112111211122212211212121111111111111111111111111111", "positions_angstrom": [[0.278, 8.854, 10.226], [9.344, 6.064, 12.604], [9.654, 8.009, 9.451], [8.092, 8.083, 7.478], [0.192, 2.828, 8.819], [5.511, 7.714, 12.708], [3.524, 4.917, 7.503], [3.116, 3.634, 6.559], [1.586, 9.546, 9.505], [4.098, 6.416, 5.012], [2.898, 7.493, 12.806], [0.769, 2.7, 5.582], [10.199, 1.027, 11.416], [2.774, 8.664, 5.982], [2.64, 6.227, 7.144], [7.728, 1.455, 9.354], [5.498, 5.743, 5.644], [10.274, 4.236, 9.566], [1.29, 6.825, 5.056], [4.812, 10.078, 5.576], [0.938, 7.822, 11.242], [3.402, 4.639, 10.739], [0.381, 6.366, 13.173], [3.676, 0.616, 10.468], [6.309, 0.128, 5.77], [5.06, 5.32, 7.15], [0.827, 9.002, 13.648], [2.162, 4.489, 11.792], [3.239, 4.639, 9.099], [6.863, 2.955, 7.213], [2.055, 2.389, 6.539], [5.198, 2.087, 8.964], [9.95, 9.989, 11.016], [10.346, 6.828, 7.397], [1.585, 2.335, 8.097], [8.13, 5.674, 8.491], [9.27, 2.861, 18.368], [7.588, 2.148, 10.812], [6.115, 1.631, 11.387], [6.619, 6.899, 5.588], [5.466, 3.778, 19.04], [0.104, 1.774, 10.036], [3.902, 8.562, 10.501], [3.594, 10.123, 8.011], [2.75, 7.057, 5.751], [7.72, 3.743, 10.46], [4.246, 5.988, 11.112], [5.478, 8.101, 15.628], [6.418, 1.572, 5.01], [9.166, 7.465, 5.156], [8.729, 1.66, 11.842], [3.431, 10.082, 6.404], [10.021, 4.987, 5.645], [7.791, 7.989, 5.87], [2.642, 0.963, 6.04], [6.151, 4.342, 5.036], [6.517, 0.387, 7.355], [1.29, 7.698, 12.801], [7.159, 9.715, 14.293], [3.208, 9.782, 9.598], [4.716, 1.857, 10.483], [9.66, 3.036, 7.566], [8.775, 4.838, 9.854], [9.029, 7.041, 8.317], [10.364, 6.546, 5.786], [6.956, 3.012, 5.58], [6.589, 1.735, 8.24], [8.534, 3.008, 5.183], [9.867, 3.431, 5.991], [9.041, 4.578, 13.189], [4.167, 7.487, 11.767], [7.341, 9.453, 5.317], [5.956, 7.442, 23.983], [8.349, 9.191, 21.976], [3.149, 0.441, 23.931], [5.524, 7.55, 18.449], [5.628, 2.192, 22.172], [9.766, 0.438, 22.461], [5.956, 0.442, 23.984], [3.099, 9.193, 21.974], [7.622, 4.021, 14.446], [8.229, 0.931, 17.601], [8.206, 8.029, 15.821], [2.536, 1.452, 19.935], [9.431, 2.181, 16.436], [7.1, 9.191, 23.561], [9.484, 9.037, 18.363], [8.103, 1.968, 19.822], [4.514, 7.442, 22.457], [1.44, 10.337, 19.659], [8.684, 6.202, 16.579], [7.138, 5.914, 14.987], [4.307, 4.087, 20.178], [5.628, 5.691, 22.171], [3.098, 2.193, 21.974], [0.707, 0.438, 23.987], [3.098, 5.695, 21.974], [4.268, 0.511, 20.294], [8.397, 3.943, 23.935], [3.003, 3.308, 16.863], [1.852, 5.689, 23.562], [5.956, 3.943, 23.985], [0.377, 9.19, 22.174], [0.76, 1.112, 12.634], [7.101, 5.691, 23.562], [1.852, 2.189, 23.562], [5.908, 3.285, 13.786], [7.101, 2.191, 23.562], [0.706, 3.94, 23.99], [3.147, 3.942, 23.93], [6.856, 0.338, 20.026], [1.812, 5.189, 18.213], [8.348, 2.193, 21.977], [7.746, 9.93, 16.378], [1.656, 7.254, 20.184], [3.148, 7.442, 23.933], [9.764, 7.439, 22.462], [4.515, 3.943, 22.457], [9.6, 7.622, 20.37], [6.83, 4.415, 19.683], [9.501, 4.061, 20.396], [8.17, 5.892, 19.842], [0.376, 5.69, 22.175], [0.926, 2.944, 17.289], [1.425, 8.127, 17.757], [3.783, 6.605, 17.902], [0.376, 2.19, 22.177], [5.352, 0.43, 18.567], [6.129, 2.304, 18.834], [9.367, 0.492, 20.35], [0.708, 7.439, 23.986], [1.853, 9.188, 23.561], [9.764, 3.939, 22.462], [7.001, 7.548, 20.063], [8.398, 7.442, 23.936], [8.398, 0.44, 23.934], [5.719, 0.384, 16.336], [8.12, 9.242, 19.852], [4.516, 0.443, 22.459], [3.074, 5.954, 19.807], [5.627, 9.192, 22.171], [0.191, 6.472, 16.113], [8.348, 5.694, 21.977], [7.844, 2.033, 15.066], [2.181, 10.459, 15.626], [1.962, 6.594, 16.668], [3.986, 9.328, 15.821], [4.334, 10.217, 14.159], [1.787, 3.7, 13.803], [3.439, 1.697, 18.146], [4.164, 3.227, 11.083], [9.624, 5.659, 18.404], [4.217, 9.312, 17.766], [6.731, 9.238, 18.116], [1.55, 3.267, 19.943], [7.124, 6.352, 17.891], [3.256, 2.616, 15.015], [9.734, 0.061, 15.642], [0.257, 4.025, 18.824], [5.775, 1.265, 14.224], [4.725, 4.078, 17.62], [2.406, 4.95, 15.618], [8.353, 7.253, 13.091], [0.644, 8.643, 19.336], [0.739, 0.236, 14.536], [4.519, 7.256, 20.224], [8.821, 4.177, 16.105], [6.841, 7.81, 14.188], [0.411, 2.202, 14.863], [2.845, 7.838, 15.528], [9.069, 5.933, 11.004]]}, "structure_after_r2SCAN": {"cell_angstrom": [10.5, 10.5, 29.0], "elements": "Si Si O O Si O Si O O O O O Si O O O Si O O O O Si O O Si O O O O O Si O O O O O O Si O O Si O O O Si O O O O O O Si O Si O O O Si O Si Si O Si Si Si Si Si O Si O Si O O O O Hf O Hf O O Hf O O Hf Hf Hf O Hf Hf O Hf O O O O O O O O Hf Hf O O O Hf Hf O Hf O O O O O Hf O O Hf Hf O O O Hf O O O O O Hf O O O Hf Hf O O O O Hf Hf Hf O O O O O Ta Ta O Ce O O O O O O O O O Ta Ce O O O Ta Ta O O Ta O O O", "tags": "111011001010100101001111001110011000111011100111001000000111101000000110222122221111121121111222212122212212221121122211112111211122212211212121111111111111111111111111111", "positions_angstrom": [[0.204, 8.943, 10.158], [9.126, 6.204, 12.558], [9.607, 8.046, 9.424], [8.092, 8.083, 7.478], [0.192, 2.86, 8.807], [5.301, 7.815, 12.564], [3.524, 4.917, 7.503], [3.116, 3.634, 6.559], [1.482, 9.667, 9.422], [4.098, 6.416, 5.012], [2.714, 7.563, 12.776], [0.769, 2.7, 5.582], [10.112, 1.068, 11.346], [2.774, 8.664, 5.982], [2.64, 6.227, 7.144], [7.713, 1.462, 9.358], [5.498, 5.743, 5.644], [10.24, 4.249, 9.576], [1.29, 6.825, 5.056], [4.812, 10.078, 5.576], [0.886, 7.938, 11.175], [3.261, 4.64, 10.706], [0.182, 6.485, 13.08], [3.613, 0.654, 10.43], [6.309, 0.128, 5.77], [5.06, 5.32, 7.15], [0.544, 9.117, 13.554], [1.953, 4.468, 11.656], [3.176, 4.63, 9.066], [6.863, 2.955, 7.213], [2.055, 2.389, 6.539], [5.181, 2.101, 8.93], [9.825, 10.045, 10.94], [10.346, 6.828, 7.397], [1.585, 2.335, 8.097], [8.13, 5.674, 8.491], [8.826, 2.887, 18.19], [7.524, 2.182, 10.792], [6.043, 1.683, 11.349], [6.619, 6.899, 5.588], [4.902, 3.944, 18.793], [0.059, 1.794, 9.988], [3.727, 8.574, 10.422], [3.594, 10.123, 8.011], [2.75, 7.057, 5.751], [7.655, 3.773, 10.442], [4.047, 6.009, 11.102], [5.091, 8.204, 15.467], [6.418, 1.572, 5.01], [9.166, 7.465, 5.156], [8.669, 1.714, 11.816], [3.431, 10.082, 6.404], [10.021, 4.987, 5.645], [7.791, 7.989, 5.87], [2.642, 0.963, 6.04], [6.151, 4.342, 5.036], [6.517, 0.387, 7.355], [1.113, 7.823, 12.754], [6.85, 9.822, 14.294], [3.11, 9.834, 9.561], [4.643, 1.901, 10.433], [9.66, 3.036, 7.566], [8.737, 4.851, 9.843], [9.029, 7.041, 8.317], [10.364, 6.546, 5.786], [6.956, 3.012, 5.58], [6.589, 1.735, 8.24], [8.534, 3.008, 5.183], [9.867, 3.431, 5.991], [8.81, 4.731, 13.178], [3.944, 7.528, 11.696], [7.341, 9.453, 5.317], [5.337, 7.62, 23.721], [7.73, 9.369, 21.714], [2.53, 0.619, 23.669], [4.968, 7.696, 18.191], [5.008, 2.37, 21.91], [9.147, 0.616, 22.199], [5.337, 0.62, 23.721], [2.48, 9.37, 21.712], [7.188, 4.118, 14.214], [7.57, 1.149, 17.292], [7.908, 8.027, 15.607], [1.948, 1.613, 19.687], [8.963, 2.278, 16.219], [6.481, 9.369, 23.299], [8.805, 9.231, 18.034], [7.491, 2.147, 19.573], [3.895, 7.619, 22.194], [0.835, 10.502, 19.354], [8.234, 6.229, 16.392], [6.688, 6.013, 14.75], [3.735, 4.256, 19.919], [5.008, 5.869, 21.909], [2.479, 2.37, 21.712], [0.088, 0.616, 23.725], [2.479, 5.872, 21.712], [3.655, 0.676, 20.028], [7.778, 4.12, 23.673], [2.443, 3.544, 16.686], [1.233, 5.866, 23.299], [5.337, 4.12, 23.723], [-0.242, 9.368, 21.911], [0.679, 1.183, 12.542], [6.482, 5.868, 23.3], [1.233, 2.367, 23.299], [5.466, 3.345, 13.669], [6.482, 2.368, 23.3], [0.087, 4.117, 23.727], [2.528, 4.119, 23.668], [6.241, 0.509, 19.77], [1.319, 5.282, 17.954], [7.729, 2.37, 21.715], [7.594, 9.886, 16.385], [1.066, 7.432, 19.877], [2.529, 7.62, 23.67], [9.145, 7.617, 22.2], [3.896, 4.12, 22.195], [9.001, 7.832, 20.069], [6.279, 4.545, 19.442], [8.898, 4.24, 20.136], [7.587, 6.057, 19.593], [-0.243, 5.867, 21.913], [0.38, 3.14, 17.008], [0.748, 8.306, 17.457], [3.188, 6.767, 17.651], [-0.243, 2.368, 21.914], [4.761, 0.584, 18.301], [5.538, 2.467, 18.578], [8.746, 0.641, 20.07], [0.089, 7.617, 23.724], [1.234, 9.366, 23.298], [9.145, 4.117, 22.2], [6.393, 7.698, 19.834], [7.778, 7.62, 23.674], [7.779, 0.618, 23.672], [4.964, 0.58, 16.117], [7.481, 9.412, 19.636], [3.897, 0.621, 22.196], [2.493, 6.098, 19.574], [5.008, 9.37, 21.909], [-0.299, 6.458, 15.885], [7.729, 5.871, 21.714], [7.521, 2.146, 14.693], [1.883, 10.687, 15.463], [1.488, 6.782, 16.44], [3.644, 9.49, 15.578], [3.999, 10.253, 13.855], [1.228, 3.91, 13.655], [2.849, 1.918, 17.92], [4.067, 3.256, 11.03], [9.118, 5.817, 18.213], [3.703, 9.394, 17.57], [6.181, 9.393, 17.874], [0.991, 3.45, 19.728], [6.625, 6.506, 17.667], [2.58, 2.835, 14.81], [9.434, 0.174, 15.6], [-0.297, 4.17, 18.602], [5.503, 1.274, 14.06], [4.202, 4.289, 17.372], [1.965, 5.174, 15.365], [8.108, 7.385, 12.964], [0.056, 8.803, 19.073], [0.425, 0.368, 14.416], [3.92, 7.398, 19.955], [8.22, 4.22, 15.966], [6.55, 7.903, 14.064], [-0.106, 2.308, 14.618], [2.37, 8.023, 15.342], [8.982, 5.987, 10.956]]}, "run_times": ["melt and quench of 2 cells with the learned potential PET-MAD, 64 runs (171 atoms): 2,213 to 5,624 s each on 4 vCPUs (AMD EPYC, Intel Xeon).", "r²SCAN relaxation, 128 runs (171 atoms): 453 to 12,162 s each on 16 vCPUs (AMD EPYC, Intel Xeon).", "HSE06 single point, 4 runs (171 atoms): 829 to 1,451 s each on 16 vCPUs (Intel Xeon)."]}